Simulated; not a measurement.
{"formula": "Mg6TiO8", "space_group": "Fm-3m", "property": "point defect", "of": {"defect": "Tm on Mg's site"}, "method": {"name": "r²SCAN supercell at one k-point, searched from several starting structures in PBEsol, relaxed in VASP, given its energies by single points in our DFT code, corrected for its size, and set against HSE06's band edges, with the 4f electrons of Tm held in the core, as many as Tm³⁺ has", "program": "VASP 6.6.1 for the supercells' structures, with our DFT code for their energies, our DFT code for the band edges and the permittivity, and pydefect 0.10.1 for the correction", "known_error": "This sort of defect wasn't checked systematically, but donors' levels deeper than 0.1 eV were 0.4 eV from measured ones on average, and anion vacancies' 0.6 eV; any level at which the 4f shell of Tm gains or loses an electron is missing, and so is any charge that needs one; formation energies were 0.5 eV off for Schottky and Frenkel pairs, nearly all in halides, and a like calculation of neutral oxygen vacancies was 0.8 eV off. All those tests but the oxygen vacancies' had VASP's energies for the supercells, and not our DFT code's. The cells weren't relaxed again in our DFT code, which would usually change the energies only slightly. A capture's relaxation and emission peak are more sensitive to that."}, "notes": ["Charges from +1 to −1 were calculated, in a supercell of 90 atoms whose images lie 10.3 Å apart. There, at one mean-value k-point, away from Γ, VASP relaxed nine defect structures with PBEsol, and then, with r²SCAN, the best at each charge that the defect held. A relaxation stops, often at its first step in the second functional, once it is predicted to gain under 4 meV more in the first or 8 meV in the second, and that gain is counted. One that runs out of steps may have up to 50 meV left. The size correction (after Kumagai and Oba) uses a static permittivity of 11.9.", "Only the nearest neighbours are listed, so longer bonds may be left out. In such a compound of Ti, HSE06's gap may be too wide as well as too narrow, and the levels' depths err with it. The edges' error also passes into the formation energies of charged states, and of those with a shallow or localised carrier.", "The remaining notes are on the crystal's structure and ground state.", "In a wide-gap oxide of Ti, V, Nb, Ta, Mo or W, the gap in r²SCAN is typically 0 to 15% below the measured edge of absorption, by our tests."], "caution": "Some of these results are doubtful; see the notes after them.", "structure": {"cell": {"a": 8.427}, "sites": [["Mg", "24d", 0, 0.25, 0.25], ["Ti", "4a", 0, 0, 0], ["O", "8c", 0.25, 0.25, 0.25], ["O", "24e", 0.2319, 0, 0]], "relaxed_in": "r²SCAN", "starting_structure": "a calculated one, made by putting other elements into a structure from the Materials Project or the Crystallography Open Database and relaxing it with the learned potential PET-OMat"}, "values": {"host_band_gap_eV": 5.47, "stable_charges": [1, 0], "further_charges_may_be_stable": true, "transition_levels": [{"charges": "+1/0", "above_valence_band_eV": 4.64, "below_conduction_band_eV": 0.83}], "formation_energy_with_fermi_level_at_valence_band_top_eV": {"+1": -2.93, "0": 1.71}, "formation_energy_with_fermi_level_in_mid_gap_eV": -0.2, "growth_for_these_energies": {"favours_the_defect": "most", "chemical_potentials_from_elements_at_0_K_eV": {"Tm": -3.18, "Mg": -1.3}, "in_equilibrium_with": ["the phases into which the crystal would decompose, in its place", "solid MgO from the Materials Project", "solid MgTiO₃ from the Materials Project", "solid TiO from the Materials Project", "solid Tm₃Ti₄O₁₂ (structure by analogy)"]}, "unpaired_electrons_outside_4f_shells": {"+1": 0, "0": 1}, "capture_of_a_carrier": {"charge_before": 0, "captures": "hole", "zero_phonon_line_eV": 4.64, "relaxation_energy_eV": 0.7, "mean_phonon_energy_meV": 78, "huang_rhys_factor": 8.9, "classical_barrier_to_nonradiative_capture_eV": 5.6, "emission_peak_if_radiative_eV": 3.95, "emission_width_at_300_K_eV": 0.58}}, "ground_state": {"method": "r²SCAN", "program": "our DFT code", "energy_above_hull_meV_per_atom": 32, "magnetic_order": "none"}, "notes_on_the_results": {"notes": ["Aligned by the mean electrostatic potential, HSE06's valence-band top lies 0.80 eV below r²SCAN's, and its conduction-band bottom 0.55 eV above r²SCAN's, whose gap is 4.12 eV with the supercell's settings. Unless it is said below, a deep level stays put while those edges move, so its depth changes by that edge's shift.", "The formation energies and levels are from single points in our DFT code with r²SCAN, at the same k-point, on the structures that VASP relaxed: the perfect cell's and the defect's at charges of +1, 0 and −1. The elements' energies are our DFT code's too, as the chemical potentials are. The structures, the spins, the orbitals that decide which states count and the relaxation that follows a capture are VASP's. So are r²SCAN's own gap and band edges above, and the energy by which the perfect crystal traps a carrier, which therefore compares only roughly with the energies here. Our DFT code holds the 4f electrons of Tm in the core too, with an f projector that was set by agreement with VASP.", "At a charge of +1, it has 6 O at 2.17 Å, where Mg had 6 O at 2.11 Å. At a charge of 0, with one unpaired electron and 81% of the atoms' spin on two Ti, it has 6 O at 2.19 Å, where Mg had 6 O at 2.11 Å.", "These energies put the crystal 32 meV per atom above its competing phases of other formulas, so it is taken as level with them, which narrows the chemical potentials' range or fixes them.", "At a charge of 0 the defect can capture a hole from the valence-band top, which frees 4.64 eV. The atoms then move, by 0.7 amu^½ Å in mass-weighted distance, and give 0.70 eV to phonons, so the emission peaks at 3.95 eV. Of that relaxation, 0.39 eV is the correction for the cell's size, mostly for the ions' polarisation beyond it. The motion and its forces are only those within the cell. By the forces that set off that motion, the phonons' mean energy is 78 meV, and so the Huang–Rhys factor is 8.9. That makes the band 0.55 eV wide at half its height in the cold, and 0.58 eV at 300 K. The two states' parabolas cross 5.6 eV up, which is the classical barrier to capture without light. Any error in HSE06's gap passes into these energies. Stiff modes rule the phonons' mean energy, so the Huang–Rhys factor is a lower bound. This isn't the light of a transition within Tm's own d or f shells, which wasn't calculated. The hole is taken from its band's edge, though by this method it first traps itself in this crystal, by 0.58 eV, which would lower the zero-phonon line by as much. In our tests in GaN, this method's emission peaks were 0.15 to 0.9 eV too low.", "The 4f electrons of Tm are held in the core, so any band edge, level or trapping that they would bring is left out. At a charge of −1 the extra electrons spread widely from each of the search's usual starting structures that settled in PBEsol, whose conduction band lies too low. A DX centre isn't ruled out.", "With the Fermi level at the valence-band top, the formation energy is 8.23 eV at a charge of −1. By these runs that charge is never stable, and in a larger cell the defect may not keep it.", "O₂ is taken as no richer than at 1000 K and 1 bar, and all else is at 0 K. With the Fermi level less than 2.93 eV above the valence-band top its energy is below zero, so it would form until it had pushed the Fermi level back."]}, "run_times": {"this_property": ["Our DFT code, r²SCAN single point, 2 runs: 7 s (15 atoms, 4×4×4 k-mesh) and 16 s (90 atoms, 1 k-point) on 4 vCPUs.", "Our DFT code, r²SCAN single point, 3 runs (90 atoms, 1 k-point): from 6 s (charged cell) to 11 s (spin-polarised) on 16 vCPUs (Intel Xeon), summing to 23 s.", "Our DFT code, HSE06 single point with band energies (15 atoms, 4×4×4 k-mesh, bands at 1 k-point): 16 s on 16 vCPUs (AMD EPYC).", "Our DFT code, r²SCAN single point with band energies (15 atoms, 5×5×5 k-mesh, bands at 4 k-points): 6 s on 4 vCPUs (AMD EPYC).", "Our DFT code, r²SCAN DFPT Γ-point phonons, permittivity and Born charges with their ground state (15 atoms, 4×4×4 k-mesh, further k-points of its own for the field's response): 20 s on 16 vCPUs (AMD EPYC).", "pydefect, finite-size charge corrections, 11 runs: 2 s each on 4 vCPUs, summing to 22 s.", "Its runs, timed or not, include those on the perfect crystal, and any on an element, but not those behind its hull of competing phases."]}}